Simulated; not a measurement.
{"formula": "YIr3B2", "space_group": "P6/mmm", "property": "phonon-limited electrical resistivity", "method": {"name": "Harmonic phonons and their coupling to the electrons by linear response in r²SCAN, without spin–orbit coupling, and then the Boltzmann equation, whose result our own script scales to the converged plasma energy", "program": "dft", "known_error": "In our tests it gave 0.35 to 1.6 times the measured resistivities of 37 compounds, and typically 0.85 times."}, "notes": ["The mesh of phonons stands for a supercell 12 Å wide. The electrons' smearing of 0.4 eV, with which the phonons were calculated, can hide a weak charge-density wave. For the sums over the Fermi surface, the phonons and their coupling were interpolated onto a much denser mesh.", "The resistivity that is given without an axis is the inverse of the conductivity's mean over directions, the mean free path is a mean too, and the plasma energy a root mean square.", "Spin–orbit coupling is left out, which may matter with Ir.", "In our tests on 20 superconductors, λ in r²SCAN was typically 1.5 times the value inferred from experiment."], "caution": "Some of these results are doubtful; see the notes after them.", "structure": {"cell": {"a": 5.444, "c": 3.125}, "sites": [["Y", "1a", 0, 0, 0], ["Ir", "3g", 0.5, 0, 0.5], ["B", "2c", "1/3", "2/3", 0]], "relaxed_in": "r²SCAN", "starting_structure": "a measured one from the Crystallography Open Database"}, "values": {"resistivity_300K_microohm_cm": 49, "resistivity_by_axis_300K_microohm_cm": {"a": 76, "c": 29}, "resistivity_rise_300K_percent_per_K": 0.36, "resistivity_77K_microohm_cm": 10, "resistivity_of_8nm_wire_along_best_of_three_axes_300K_microohm_cm": 35, "current_weighted_mean_free_path_300K_nm": 4.4, "drude_lifetime_300K_fs": 5.2, "electronic_thermal_conductivity_by_wiedemann_franz_300K_W_per_m_K": 15, "plasma_energy_eV": 4.4, "plasma_energy_by_axis_eV": {"a": 3.4, "c": 5.9}, "root_mean_square_fermi_speed_1e6_m_per_s": 0.57, "states_of_both_spins_at_fermi_level_per_eV_per_atom": 0.3, "electron_phonon_coupling_lambda": 0.98, "transport_electron_phonon_coupling": 1.09, "phonon_energy_below_which_half_of_the_transport_coupling_lies_meV": 7.4, "phonon_energy_below_which_half_of_the_resistivity_at_77K_lies_meV": 6.6}, "ground_state": {"method": "r²SCAN", "program": "dft", "energy_above_hull_meV_per_atom": 13, "magnetic_order": "none"}, "notes_on_the_results": {"notes": ["In μΩ cm, the resistivity is 1207 times the transport coupling, λ_tr, over the square of the plasma energy in eV, times 0.96 for how fully 300 K excites the phonons, and times 0.75 for the rest: the current favours the states that scatter least, and the bands change within kT of the Fermi level. The rise with temperature and the value at 77 K are by Ziman's formula, which at 77 K lay 10 to 80% above the full Boltzmann equation in our tests.", "The wire is a square one along c, the best of three directions at right angles, whose walls scatter every electron diffusely. Wires in other directions may differ: in our two tests on cubic metals, they gave up to 7% more in NiAl, and about twice as much in ReO₃.", "The mean free path isn't scaled to the converged plasma energy, and its convergence with the mesh for the Fermi surface wasn't checked. With an eighth of the points on the mesh for the Fermi surface, the resistivity comes out within 1%, and the wire's differs by under 1%. The full mesh's density of states is within 3% of the converged one. The phonons' own mesh wasn't refined. At q = (0.5, 0, 0) and q = (0.5, 0, 0.5) in the reciprocal axes of the cell that is given, where a distortion would double the primitive cell, the phonons are merely interpolated, so an instability there could be missed.", "The remaining notes are on the crystal's structure and ground state.", "The crystal's relaxation began in space group C2/m with 6 atoms in the primitive cell, and ended within 0.03 Å of the higher symmetry of space group P6/mmm."]}, "run_times": {"this_property": ["r²SCAN single point, 2 runs (6 atoms): 4 s (200 k-points) and 9 s (1,296 k-points) on 4 vCPUs (Intel Xeon).", "r²SCAN relaxation (6 atoms, 588 k-points, 4 steps): 9 s on 4 vCPUs (Intel Xeon).", "r²SCAN DFPT electron–phonon coupling with its ground state, Boltzmann resistivity and Eliashberg equations (6 atoms, 972 k-points, 36-point q-mesh, 18,432-point fine k- and q-mesh): 6.5 min on 60 vCPUs (Intel Xeon).", "Together these used 6.6 vCPU-hours."]}}